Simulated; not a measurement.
{"formula": "Fr2NpI6", "space_group": "Fm-3m", "property": "band gap", "method": {"name": "HSE06, without phonons or spin–orbit coupling", "program": "dft", "known_error": "We have no test on such magnets, and in our tests on four magnetic dioxides of actinides HSE06 missed the measured gap by 0.3 eV on average."}, "notes": ["Whether the gap is direct is judged in the zone of the magnetic cell, which is twice as large as the crystal's primitive cell and folds its bands.", "Spin–orbit coupling, which is left out, splits a partly filled f shell, and may change this gap markedly.", "The remaining notes are on the crystal's structure and ground state.", "Nearly all the compounds of Fr from which the hull is built are copies of like elements' compounds, so a missing competing phase is likelier than usual.", "A partly filled 5f shell has several states in r²SCAN, and a calculation can end in one that is up to 0.1 eV per atom above the lowest, with another gap and another ranking of the magnetic orders.", "The ground state's moments on neptunium are the spins alone, without the orbital moments that spin–orbit coupling brings. The real moments on neptunium, and their order, may be quite different, or they may vanish.", "r²SCAN puts the filled 5f levels of neptunium too high and the empty ones too low, so the real gap may be much wider than r²SCAN's, as it was by 1.5 to 2 eV in our tests of three dioxides.", "r²SCAN+rVV10 can choose the wrong magnetic order, or give one to a crystal that really has none."], "caution": "The crystal's structure or ground state is in some doubt; see the notes after the results.", "structure": {"cell": {"a": 11.856}, "sites": [["Fr", "8c", 0.25, 0.25, 0.25], ["Np", "4a", 0, 0, 0], ["I", "24e", 0.252, 0, 0]], "relaxed_in": "r²SCAN+rVV10", "starting_structure": "a guess, made by putting other elements into another crystal's structure, with its cell estimated from like compounds, by learned potentials and a fit to DFT's volumes"}, "values": {"band_gap_eV": 2.15, "gap_type": "indirect", "least_direct_gap_eV": 2.22, "band_gap_with_spin_orbit_eV": null}, "ground_state": {"method": "r²SCAN+rVV10", "program": "dft", "energy_above_hull_meV_per_atom": 0, "band_gap_eV": 1.39, "band_gap_with_spin_orbit_eV": 1.25, "magnetic_order": "antiferromagnetic"}, "notes_on_the_results": {"notes": ["HSE06 with spin–orbit coupling isn't set up here for magnets. The change that the coupling makes in r²SCAN+rVV10 would leave a gap of 2.00 eV, but what it does to this partly filled shell there needn't hold in HSE06.", "The remaining notes are on the crystal's structure and ground state.", "The ground state's band edges weren't searched for again with spin–orbit coupling, so its gap with that may be too wide."]}, "run_times": {"this_property": ["HSE06 single point with band energies, 2 runs (18 atoms, 4 k-points, bands at 2 k-points, spin-polarised): 4.5 to 4.9 min each on 32 vCPUs (Intel Xeon).", "PBEsol+U single point, 2 runs (18 atoms, 4 k-points, spin-polarised): 31 to 35 s each on 4 vCPUs (Intel Xeon).", "PBEsol+U search for the lowest filling of the orbitals (18 atoms, 4 k-points, spin-polarised, light settings): 8.8 min on 4 vCPUs (Intel Xeon).", "Together these used 5.7 vCPU-hours."]}}